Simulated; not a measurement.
{"formula": "SrRhIrGa2", "space_group": "I-4m2", "property": "Mössbauer parameters", "of": {"nucleus": "193Ir"}, "method": {"name": "r²SCAN", "program": "dft", "known_error": "These runs use's own PAW data, which differ from the ground state's."}, "notes": ["Spin–orbit coupling is left out, which can move the gradients at and beside Ir. In our tests it moved some heavy elements' by next to nothing, and Bi's in Bi₂Se₃ by over half."], "values": {"sites": {"Ir": {"isomer_shift_mm_per_s": -0.13, "quadrupole_splitting_mm_per_s": 3.79, "Vzz_1e21_V_per_m2": 24.5, "asymmetry": 0, "Vzz_axis": "along c"}}}, "structure": {"cell": {"a": 4.354, "c": 10.125}, "sites": [["Sr", "2a", 0, 0, 0], ["Rh", "2c", 0, 0.5, 0.25], ["Ir", "2d", 0, 0.5, 0.75], ["Ga", "4e", 0, 0, 0.3636]], "relaxed_in": "r²SCAN", "starting_structure": "a calculated one from the Alexandria database"}, "ground_state": {"method": "r²SCAN", "program": "dft", "energy_above_hull_meV_per_atom": 13, "magnetic_order": "none"}, "notes_on_the_results": {"notes": ["The parameters are for atoms at rest. Velocities are for the γ ray of 73 keV. The splitting has the sign of eQVzz, for the ground level's tabulated quadrupole moment Q of +751 mb (Stone, IAEA, INDC(NDS)-0833, 2021).", "By Löwdin's projections in the DFT code, Ir's d orbitals hold 8.14 electrons, and dxy + dx²−y² − (dxz + dyz)/2 − dz² is −0.19, with z along the axis of Vzz. These counts move charge from anions to cations, so they compare only between sites with like neighbours, and to about 0.03 electron. A positive imbalance makes Vzz more positive, but uneven p orbitals, which aren't counted, often outweigh it.", "The isomer shift is against Ir metal, from the density at the nucleus by a straight line that is fitted to the measured shifts of 7 sites. So few sites make the known error itself unsure, and five of them are complex ions, which we calculated in salts of our own choice."]}, "run_times": {"this_property": ["r²SCAN single point with electric field gradients (5 atoms, 4,096 k-points): 54 s on 4 vCPUs (Intel Xeon).", "r²SCAN single point with electric field gradients on a coarser k-mesh as a check (5 atoms, 2,025 k-points): 23 s on 4 vCPUs (Intel Xeon).", "r²SCAN single point (5 atoms, 972 k-points): 15 s on 4 vCPUs (AMD EPYC).", "Together these used 6.1 vCPU-minutes."]}}